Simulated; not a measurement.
{"formula": "Lu(OH)2Cl", "space_group": "P2_1/m", "property": "one free layer's structure and bands, and the energy to peel it off the crystal", "method": {"name": "r²SCAN+rVV10, with HSE06 for the gap that is marked so", "program": "dft", "known_error": "In our tests its exfoliation energies lay within the wide scatter of measurements for three crystals and 35% under the one measurement for a fourth, the gaps of 11 monolayers were on average a fifth narrower than tunnelling spectra give on a substrate (which itself narrows them), and the ionisation energies of three dichalcogenides were within 0.15 eV of the usual values on a substrate, so that with the narrow gaps their affinities came out 0.4 to 0.6 eV too large, while wide-gap BN's ionisation energy was 1.5 eV too small. Those tests were all without HSE06."}, "notes": ["The layers touch through hydrogen atoms and may be held by hydrogen bonds, which hold none of the crystals in our tests.", "The layer's values leave out spin–orbit coupling.", "The shortest contact between the crystal's layers is H–Cl.", "The layer was relaxed with about 14 Å of vacuum between its images, keeping its symmetry, and wasn't tested for distortions or unstable vibrations. Its cell is converged to about 0.3% by its stress, with any steps made between relaxations in fixed cells.", "The space group and the ground state are the bulk crystal's, as are the sizes of the errors in the later notes, though their warnings about the method hold for the layer too.", "The remaining notes are on the crystal's structure and ground state.", "The gap in r²SCAN+rVV10 is typically 20 to 30% too narrow, by our tests."], "caution": "Some of these results are doubtful; see the notes after them.", "structure": {"free_layer": {"layer_group_in_its_standard_setting": "p2_1/m11", "cell": {"a": 3.466, "b": 6.156, "gamma": 90.0}, "columns": ["element", "x", "y", "height_Å"], "atoms": [["Lu", 0.75, 0.2537, -0.699], ["Lu", 0.25, 0.7462, 0.699], ["O", 0.25, 0.9942, -1.037], ["O", 0.75, 0.6315, -0.571], ["O", 0.25, 0.3685, 0.571], ["O", 0.75, 0.0058, 1.037], ["H", 0.25, 0.9483, -1.959], ["H", 0.75, 0.683, -1.479], ["H", 0.25, 0.317, 1.479], ["H", 0.75, 0.0517, 1.959], ["Cl", 0.25, 0.3841, -2.632], ["Cl", 0.75, 0.6159, 2.632]], "relaxed_in": "r²SCAN+rVV10"}, "bulk_crystal": {"cell": {"a": 6.13, "b": 3.493, "c": 6.518, "beta": 104.91}, "sites": [["Lu", "2e", 0.2203, 0.25, 0.3927], ["O", "2e", 0.0437, 0.25, 0.6603], ["O", "2e", 0.6053, 0.25, 0.4069], ["H", "2e", 0.133, 0.25, 0.8064], ["H", "2e", 0.6269, 0.25, 0.2648], ["Cl", "2e", 0.7267, 0.25, 0.9238]], "relaxed_in": "r²SCAN+rVV10", "starting_structure": "a measured one from the Crystallography Open Database"}}, "values": {"exfoliation_energy_meV_per_Å2": 49.2, "exfoliation_energy_meV_per_atom": 88, "layer_band_gap_eV": 4.9, "layer_gap_is_direct": true, "layer_valence_top_at": "Γ", "layer_conduction_bottom_at": "Γ", "layer_band_gap_hse06_eV": 5.73, "layer_ionisation_energy_eV": 7.53, "layer_electron_affinity_eV": 2.63, "layer_magnetic_order": "none", "layer_thickness_between_outermost_nuclei_Å": 5.26, "layer_strain_when_freed_percent": {"least": -0.8, "greatest": 0.4}, "layer_spacing_in_the_crystal_Å": 6.3, "shortest_contact_between_layers_Å": 2.45}, "ground_state": {"method": "r²SCAN+rVV10", "program": "dft", "energy_above_hull_meV_per_atom": 0, "magnetic_order": "none"}, "notes_on_the_results": {"notes": ["Where the edges lie is less sure than the gap, since other valleys may come close.", "In HSE06, by the DFT code, at the same positions and without spin–orbit coupling, the layer's gap is 5.73 eV, direct or nearly so. The crystal's gap in HSE06 is 6.38 eV."]}, "run_times": {"this_property": ["r²SCAN+rVV10 single point, 7 runs (12 atoms): from 7 s to 14 s (both of those: 140 k-points) on 4 vCPUs (AMD EPYC), summing to 71 s.", "r²SCAN+rVV10 single point (12 atoms, 140 k-points): 6 s on 16 vCPUs (AMD EPYC).", "r²SCAN+rVV10 relaxation in a fixed cell, 5 runs (12 atoms): from 6 s (140 k-points, 6 steps) to 10 s (28 k-points, cell with vacuum, 6 steps) on 16 vCPUs (AMD EPYC), summing to 41 s.", "r²SCAN+rVV10 single point with band energies (12 atoms, 28 k-points, bands at 80 k-points, cell with vacuum): 11 s on 16 vCPUs (AMD EPYC).", "r²SCAN+rVV10 single point with band energies (12 atoms, 28 k-points, bands at 12 k-points, cell with vacuum): 11 s on 4 vCPUs (AMD EPYC).", "HSE06 single point with band energies (12 atoms, 18 k-points, bands at 3 k-points, cell with vacuum): 20 s on 16 vCPUs (AMD EPYC).", "HSE06 single point (12 atoms, 48 k-points): 11 s on 16 vCPUs (AMD EPYC).", "Together these used 29 vCPU-minutes."]}}